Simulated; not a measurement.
{"formula": "ReB4", "space_group": "P6_3/mmc", "property": "the elastic constants, and the bulk, shear and Young's moduli, in a hybrid", "method": {"name": "small strains in a hybrid, starting from the crystal as relaxed in HSEsol", "program": "dft", "run_in": "HSEsol", "as_run": ["The DFT code strained the relaxed crystal in HSEsol. Its stresses are corrected for a coarse k-mesh by runs of r²SCAN. r²SCAN has next to no gap there, so a second coarse mesh checks that correction."], "in_general": "The crystal is strained slightly along each independent direction, in the hybrid that relaxed it and its own magnetic order. Each cell's atoms are relaxed on a coarse k-mesh, and r²SCAN's change of stress on a fine one corrects for that, except in a magnetic or correlated insulator, or where a strain nearly closes r²SCAN's gap. The moduli are Hill's means at 0 K. The DFT code relaxes the crystal and each strained cell's atoms, and gives the stresses. Our own scripts combine them and fit the constants.", "caveats": ["Those differ slightly, which adds to the error of any difference between the runs, and can by itself fail a check."]}, "structure": {"cell": {"a": 2.901, "c": 10.74}, "sites": [["Re", "2c", "1/3", "2/3", 0.25], ["B", "4f", "1/3", "2/3", 0.0417], ["B", "4f", "1/3", "2/3", 0.6159]], "relaxed_in": "HSEsol", "starting_structure": "a guess, made by putting its elements into the structure of WB4 from the Open Quantum Materials Database"}, "values": {"bulk_modulus_in_GPa": 344, "shear_modulus_in_GPa": 262, "Young's_modulus_in_GPa": 626}, "notes_on_the_results": {"notes": ["The DFT code strained the relaxed crystal in HSEsol. Its stresses are corrected for a coarse k-mesh by runs of r²SCAN. r²SCAN has next to no gap there, so a second coarse mesh checks that correction.", "Elastic constants in GPa (atoms relaxed under strains of about 2%, x along a and y in the plane of a and b): C₁₁ = 641, C₁₂ = 141, C₁₃ = 123, C₃₃ = 1118, C₄₄ = 216.", "A polycrystal, by Hill's mean: bulk modulus 344 GPa, shear modulus 262 GPa, Young's modulus 626 GPa, Poisson's ratio 0.20.", "With 300 k-points on the coarse mesh in place of 243, the bulk and shear moduli are 344 and 260 GPa, and single strains' stiffnesses move by up to 1%.", "Held at HSEsol's lattice and not its own, and with its atoms relaxed, r²SCAN gives a bulk modulus of 352 GPa and a shear modulus of 255 GPa."], "on_the_method": {"caveats": ["With 300 k-points on the coarse mesh in place of 243, the bulk and shear moduli are 344 and 260 GPa, and single strains' stiffnesses move by up to 1%."]}}, "run_times": {"this_calculation": ["r²SCAN relaxation in a fixed cell for the elastic constants, 5 runs (10 atoms, 2,400 k-points): from 6 s (4 steps) to 24 s (5 steps) on 16 vCPUs, summing to 80 s.", "HSEsol relaxation in a fixed cell for the elastic constants, 4 runs (10 atoms, 243 k-points): from 36 s (3 steps) to 2.1 min (5 steps) on 16 vCPUs, summing to 4.7 min.", "r²SCAN single point for the elastic constants, 8 runs (10 atoms): from 3 s (243 k-points) to 5 s (300 k-points) on 4 vCPUs (AMD EPYC), summing to 34 s.", "r²SCAN single point for the elastic constants, 2 runs (10 atoms, 2,400 k-points): 6 to 7 s each on 4 vCPUs (AMD EPYC).", "r²SCAN single point for the elastic constants, 2 runs (10 atoms, 2,400 k-points): 5 s each on 16 vCPUs (AMD EPYC).", "HSEsol single point for the elastic constants, 4 runs (10 atoms, 300 k-points): 12 to 31 s each on 16 vCPUs (AMD EPYC), summing to 85 s.", "Together these used 2.1 vCPU-hours."]}}